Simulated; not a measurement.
{"compound": "Mg2(iPr-amd)4", "formula": "C32H68Mg2N8", "g_per_mol": 613.6, "ligands_with_charges_guessed_from_their_bond_lengths": {"iPr-amd": "CC(C)N=C(C)[N-]C(C)C, bound 2 by 2 N to 2 metal atoms, 2 by 2 N"}, "crystal": "The start is a measured structure (at 295 K, Azwana R. Sadique et al., 2001, doi:10.1021/ic0106928; COD 4320669). As it's used here, it's in C2/c and is made of molecules, with 2 C32H68Mg2N8 in a primitive cell.", "method": "Plane-wave PAW DFT in VASP 6.6.1, at 520 eV, without spin–orbit coupling. rev-vdW-DF2 relaxed the crystal, with its cell and in its starting symmetry unless a mode at Γ proved clearly unstable, and the free molecule. r²SCAN-D4, r²SCAN+rVV10 and, in all but the dearest crystals, PBE0-D4 are single points on those structures. The compound is taken to stay this crystal and to evaporate whole: melting, other crystal forms, the loss of a ligand and decomposition weren't calculated, so a value doesn't show that it can be sublimed. Each molecule is in a cube that keeps it over 9 Å from its images, with a dipole correction. The crystal's k-mesh is 2×2×1 for its energies, in a primitive cell of 9.7×12.5×18.0 Å, and repeats over at least 10.5 Å for its relaxation. PBE0's exact exchange is cut off at 7 Å in both phases. No other size of molecule was tried in the vapour. Its vibrations weren't calculated, so it has no vapour pressure, and the crystal's stability is untested.", "known_errors": ["In a check against measurements, rev-vdW-DF2 met our marks for enthalpies and temperatures, but missed our mark for changes between like compounds. They're mostly halides, carbonyls, cyclopentadienyls and β-diketonates, with no amide or alkoxide. Some vibrations, single points and gases' shapes were redone after its first scores.", "On 69 measured crystals the enthalpy's mean error was 13% in rev-vdW-DF2, 13% in r²SCAN-D4, 19% in r²SCAN+rVV10 and 11% in PBE0-D4, with biases of +8%, +3%, +17% and +3%. Part of that is the measurements', as two of one compound differ by 13% on average, in the 39 that have several. In rev-vdW-DF2 the change between 92 like pairs was off by 14 kJ/mol (81% of its mean size), with the right sign in 40 of the 53 changes of 10 kJ/mol or more.", "On 29, the kelvins at which a measured pressure is reached were off by 8%, 12%, 8% and 12%, in that order of methods, and the pressures by a mean 1.0, 1.6, 1.0 and 1.7 powers of ten. For the 16 metal-organics, hypothetical packings included, log10 of the calculated pressure over the measured one averaged +1.2, +1.9, +0.1 and +2.4, and 9 M(acac)3's entropies of sublimation were 12 to 20% too high, which r²SCAN+rVV10's high enthalpies offset.", "Hypothetical packings were off by 24% in 25 enthalpies and 15% in 6 temperatures, in rev-vdW-DF2. The worst temperature, ZrBr4's, was off by -44%.", "A second DFT program, our DFT code, repeated 44 early crystals' static energies on the same structures. It differed by a mean 1.5% in r²SCAN+rVV10, but was always lower in rev-vdW-DF2: by 4 to 7% for compounds with carbon, and by up to 18% for halides.", "In small crystals, 680 eV (six tested) or finer grids (five) moved the static energies by 0.6% at most. Another 3 Å on the least vacuum and the mesh's least repeat (eleven) moved them by up to 0.3%, or 2% in SbI3. A larger cell for the vibrations moved six crystals' entropies by up to 1.6%, and their lowest optical modes by up to 7%, but in 39 whose first cell had forces of over 0.04 eV/Å it moved the entropy by up to 6%, and in 17 of those a low mode by 10 to 58%. ", "For a random 30 early molecules of over 35 atoms, a longer search of the gas's shapes, from another seed, gained at most 0.6 kJ/mol (0.3% of the static energy). "], "spin": {"net_unpaired_electrons": "0", "about": "No other spin of the crystal's own molecule was calculated. The monomer's spin was chosen separately."}, "sublimation": [{"change": "Mg2(iPr-amd)4, crystal → Mg2(iPr-amd)4, gas", "static_energy_kJ_per_mol": {"rev-vdW-DF2": 174.2, "r²SCAN-D4": 147.3, "r²SCAN+rVV10": 176.6, "PBE0-D4": 136.2, "range": "40.4 kJ/mol, 25% of their mean size"}, "enthalpy_at_298_K_kJ_per_mol_guessed_as_2RT_less": {"rev-vdW-DF2": 169.3, "r²SCAN-D4": 142.4, "r²SCAN+rVV10": 171.6, "PBE0-D4": 131.2, "range": "40.4 kJ/mol, 26% of their mean size"}}, {"change": "1/2 Mg2(iPr-amd)4, crystal → MgC16H34N4 (the monomer), gas", "static_energy_kJ_per_mol": {"rev-vdW-DF2": 140.7, "r²SCAN-D4": 129.3, "r²SCAN+rVV10": 147.8, "PBE0-D4": 122.2, "range": "25.6 kJ/mol, 19% of their mean size"}, "enthalpy_at_298_K_kJ_per_mol_guessed_as_2RT_less": {"rev-vdW-DF2": 135.7, "r²SCAN-D4": 124.3, "r²SCAN+rVV10": 142.8, "PBE0-D4": 117.2, "range": "25.6 kJ/mol, 20% of their mean size"}}], "parts_of_the_first_static_energy_kJ_per_mol": {"parting_the_rigid_molecules_in_rev-vdW-DF2": 177.5, "their_relaxing_in_the_gas_in_rev-vdW-DF2": -3.2, "the_D4_term_of_r²SCAN-D4": 108.9, "the_D4_term_of_PBE0-D4": 164.0}, "in_rev-vdW-DF2": {"mean_bonds_Å": {"measured": {"Mg–N": 2.097, "Mg to Mg (bridged, and perhaps no bond)": 3.086}, "relaxed_crystal": {"Mg–N": 2.106, "Mg to Mg (bridged, and perhaps no bond)": 3.096}, "gas": {"Mg–N": 2.108, "Mg to Mg (bridged, and perhaps no bond)": 3.091}}, "crystal": {"density_g_per_cm3": 1.088, "short_contacts_between_molecules_Å": {"H···H": 2.1, "C···H": 2.79, "C···C": 3.66}, "space_group": "C2/c", "hall_symbol": "-C 2yc", "cell_Å_and_degrees": [23.076, 9.654, 18.031, 90.0, 111.195, 90.0], "fractional_sites": "Mg 0.9283 0.7612 0.2091; N 0.9786 0.6665 0.1454; N 0.5377 0.3617 0.1794; N 0.8461 0.6604 0.2004; N 0.8464 0.8513 0.1284; C 0.5105 0.2655 0.1243; C 0.5145 0.2719 0.0423; C 0.8917 0.5691 0.0302; C 0.9534 0.4204 0.1462; C 0.6362 0.4612 0.1754; C 0.5564 0.6109 0.2013; C 0.7978 0.4265 0.1850; C 0.8629 0.5235 0.3187; C 0.8670 0.0103 0.0367; C 0.7910 0.0788 0.1011; C 0.7425 0.7557 0.1178; C 0.9557 0.5441 0.0947; C 0.5665 0.4832 0.1576; C 0.8170 0.5588 0.2355; C 0.8181 0.9574 0.0689; C 0.8127 0.7554 0.1484; H 0.5018 0.1736 0.0101; H 0.5611 0.3016 0.0448; H 0.9818 0.8511 0.0064; H 0.8758 0.4762 0.9926; H 0.8576 0.5929 0.0583; H 0.8927 0.6567 0.9915; H 0.5001 0.8926 0.1872; H 0.9246 0.4454 0.1815; H 0.9329 0.3295 0.1088; H 0.6608 0.4474 0.2398; H 0.6449 0.3689 0.1450; H 0.6560 0.5519 0.1560; H 0.5066 0.6335 0.1844; H 0.5760 0.5939 0.2662; H 0.5793 0.7024 0.1875; H 0.8392 0.3723 0.1830; H 0.7723 0.3546 0.2098; H 0.7678 0.4498 0.1231; H 0.8445 0.4430 0.3474; H 0.8735 0.6161 0.3571; H 0.9069 0.4856 0.3151; H 0.8835 0.9254 0.0085; H 0.8479 0.0930 0.9923; H 0.9074 0.0522 0.0857; H 0.7557 0.0434 0.1247; H 0.8279 0.1317 0.1495; H 0.7690 0.1553 0.0537; H 0.7223 0.8182 0.0637; H 0.7267 0.7996 0.1637; H 0.7236 0.6503 0.1053; H 0.9889 0.5167 0.0652; H 0.5436 0.5041 0.0931; H 0.7747 0.6029 0.2423; H 0.7795 0.9124 0.0179"}, "gas": {"Mg2(iPr-amd)4": {"search": "The learned potential OrbMol-v2 relaxed 56 shaken starts, with any groups turned, and no other isomer tried. DFT relaxed the shape that it has in the crystal's start, and the potential's lowest. The first ended lower, by 2.2 kJ/mol.", "ligand_atoms_at_bonding_distance": "Mg has 4 N (×2)", "dipole_D": 0.15, "structure_Å": "Mg 1.015 1.113 0.348; Mg -0.999 -1.108 -0.405; N 1.782 -0.690 -0.467; N 0.415 -1.728 1.030; N -0.964 1.571 0.907; N -1.303 0.827 -1.219; N 1.944 2.897 -0.247; N 2.438 1.870 1.700; N -1.404 -2.742 -1.656; N -2.885 -1.999 -0.125; C 1.598 -1.692 0.409; C -1.647 1.678 -0.237; C 2.665 -2.727 0.709; C -2.756 2.701 -0.387; C 4.184 -0.050 -0.729; C 2.592 0.003 -2.673; C -0.446 -3.992 1.607; C -0.691 -2.051 3.190; C -0.629 3.683 2.181; C -1.163 1.518 3.347; C -3.186 0.337 -2.789; C -0.813 0.508 -3.598; C 3.056 3.925 -2.220; C 0.577 4.114 -1.849; C 3.134 0.163 3.274; C 2.691 2.499 4.099; C -1.278 -3.415 -4.048; C 0.648 -3.762 -2.471; C -4.372 -0.519 1.089; C -4.326 -2.968 1.663; C 3.584 4.056 1.239; C -3.528 -4.040 -1.438; C 2.949 -0.702 -1.367; C 0.190 -2.690 2.119; C -1.383 2.348 2.083; C -1.829 1.024 -2.582; C 1.943 4.028 -1.164; C 3.197 1.651 2.921; C -0.877 -3.722 -2.595; C -4.178 -1.933 0.537; C 2.651 2.917 0.891; C -2.600 -2.902 -1.073; H 3.491 -2.701 -0.009; H 2.245 -3.742 0.721; H 3.088 -2.538 1.709; H -3.085 2.818 -1.425; H -2.448 3.684 -0.006; H -3.631 2.382 0.203; H 5.048 -0.113 -1.411; H 3.985 1.012 -0.517; H 4.457 -0.538 0.219; H 1.797 -0.536 -3.206; H 2.239 1.025 -2.468; H 3.472 0.068 -3.332; H -1.439 -3.781 1.182; H 0.165 -4.465 0.823; H -0.566 -4.713 2.433; H -0.187 -1.190 3.650; H -1.633 -1.697 2.743; H -0.935 -2.778 3.981; H 0.448 3.497 2.310; H -0.760 4.294 1.274; H -0.988 4.267 3.045; H -1.796 0.620 3.341; H -0.113 1.195 3.410; H -1.400 2.107 4.247; H -3.569 0.538 -3.803; H -3.934 0.689 -2.062; H -3.082 -0.752 -2.665; H 0.120 1.087 -3.550; H -0.576 -0.547 -3.394; H -1.216 0.580 -4.620; H 2.884 3.056 -2.874; H 3.084 4.829 -2.851; H 4.046 3.799 -1.754; H 0.545 4.947 -2.569; H -0.223 4.262 -1.108; H 0.367 3.178 -2.392; H 3.580 -0.439 2.470; H 3.674 -0.048 4.211; H 2.085 -0.155 3.398; H 2.718 3.574 3.865; H 1.651 2.233 4.343; H 3.309 2.329 4.997; H -0.827 -2.466 -4.377; H -0.934 -4.212 -4.727; H -2.369 -3.318 -4.154; H 1.087 -4.478 -3.183; H 0.949 -4.053 -1.453; H 1.071 -2.765 -2.677; H -4.357 0.216 0.271; H -5.329 -0.428 1.625; H -3.556 -0.267 1.788; H -4.180 -3.994 1.291; H -3.578 -2.787 2.450; H -5.328 -2.909 2.120; H 4.317 3.765 2.002; H 3.004 4.904 1.643; H 4.125 4.421 0.357; H -4.563 -3.835 -1.137; H -3.208 -4.962 -0.923; H -3.512 -4.245 -2.517; H 3.203 -1.747 -1.631; H 1.153 -2.944 2.601; H -2.465 2.568 2.024; H -1.952 2.106 -2.780; H 2.093 4.976 -0.606; H 4.268 1.901 2.761; H -1.255 -4.735 -2.347; H -4.996 -2.110 -0.194"}, "MgC16H34N4 (the monomer)": {"search": "The learned potential OrbMol-v2 relaxed 40 shaken starts, with its groups turned and its ligands swung about the metal. DFT relaxed the shape that it has in the crystal's start, and the potential's lowest. The second ended lower, by 0.6 kJ/mol.", "net_unpaired_electrons": 0, "ligand_atoms_at_bonding_distance": "Mg has 4 N", "dipole_D": 0.07, "structure_Å": "Mg -0.021 -0.018 -0.018; N 0.752 -0.903 -1.714; N 1.880 -0.775 0.229; N -1.761 -0.169 1.074; N -0.940 1.794 0.341; C 1.882 -1.182 -1.048; C 3.068 -1.887 -1.664; C 1.246 0.012 -3.952; C -0.923 -1.166 -3.438; C 2.675 -2.411 1.889; C 3.066 0.064 2.170; C -3.766 -1.523 0.624; C -2.016 -2.252 2.287; C 0.030 3.576 -0.975; C -0.171 3.817 1.527; C -3.069 1.870 1.682; C 0.577 -1.107 -3.140; C 2.946 -1.083 1.164; C -2.743 -1.054 1.670; C -0.811 3.237 0.258; C -1.908 1.163 1.020; H 2.854 -2.247 -2.676; H 3.375 -2.745 -1.047; H 3.930 -1.202 -1.718; H 1.097 -0.134 -5.034; H 2.328 0.054 -3.755; H 0.814 0.986 -3.669; H -1.399 -1.982 -2.873; H -1.405 -0.219 -3.142; H -1.109 -1.327 -4.511; H 2.583 -3.244 1.175; H 3.482 -2.652 2.600; H 1.727 -2.342 2.448; H 3.290 1.011 1.656; H 2.115 0.188 2.715; H 3.861 -0.133 2.906; H -3.249 -2.066 -0.184; H -4.517 -2.196 1.070; H -4.292 -0.669 0.171; H -2.726 -2.959 2.744; H -1.306 -1.920 3.059; H -1.447 -2.789 1.510; H -0.440 3.179 -1.887; H 0.150 4.665 -1.087; H 1.033 3.126 -0.884; H -0.778 3.590 2.418; H 0.827 3.372 1.677; H -0.058 4.911 1.456; H -4.024 1.413 1.384; H -3.099 2.936 1.430; H -2.992 1.779 2.777; H 1.016 -2.075 -3.457; H 3.917 -1.171 0.636; H -3.293 -0.540 2.484; H -1.804 3.714 0.121"}}}, "run_times": ["r²SCAN single point on a molecule, to choose its spin, in VASP (110 atoms): 77 s on 32 vCPUs (AMD EPYC).", "rev-vdW-DF2 relaxation of a crystal and its cell in VASP (220 atoms): 1,208 s on 32 vCPUs (Intel Xeon).", "single points on a crystal, up to r²SCAN+rVV10, in VASP (220 atoms): 1,178 s on 32 vCPUs (AMD EPYC).", "single points on a crystal, up to PBE0, in VASP (220 atoms): 16,874 s on 32 vCPUs (Intel Xeon).", "rev-vdW-DF2 single point on a molecule in its crystal's shape, in VASP (110 atoms): 187 s on 32 vCPUs (AMD EPYC).", "a search of a molecule's shapes, with the learned potential OrbMol-v2, 3 runs (55 to 110 atoms): 298 to 948 s each on 8 vCPUs (Intel Xeon).", "rev-vdW-DF2 relaxation of a molecule in VASP, 2 runs (110 atoms): 1,589 to 1,756 s each on 32 vCPUs (AMD EPYC).", "single points on a molecule, up to r²SCAN+rVV10, in VASP (110 atoms): 852 s on 32 vCPUs (AMD EPYC).", "single points on a molecule, up to PBE0, in VASP (110 atoms): 653 s on 32 vCPUs (AMD EPYC).", "r²SCAN single point on a molecule, to choose its spin, in VASP (55 atoms): 63 s on 16 vCPUs (AMD EPYC).", "rev-vdW-DF2 relaxation of a molecule in VASP, 2 runs (55 atoms): 1,191 to 1,862 s each on 16 vCPUs (AMD EPYC, Intel Xeon).", "single points on a molecule, up to r²SCAN+rVV10, in VASP (55 atoms): 515 s on 16 vCPUs (AMD EPYC).", "single points on a molecule, up to PBE0, in VASP (55 atoms): 619 s on 16 vCPUs (AMD EPYC)."]}